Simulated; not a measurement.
{"formula": "Pb4LaSb3O13", "space_group": "R3m", "property": "spin–orbit splittings at the band edges", "method": {"name": "r²SCAN with spin–orbit coupling", "program": "dft", "known_error": "In our tests on 11 semiconductors with no atom heavier than tellurium, r²SCAN's split-off energies were typically 5% under the measured ones (in Carrier and Wei, arXiv:cond-mat/0403409), while its gaps are usually too narrow, and its spin splittings have had only one test against measurement (Sakano et al., arXiv:1205.3005)."}, "notes": ["The bands, and so the gap, were made self-consistent with spin–orbit coupling, with no atom moved.", "Coordinates of k are in the reciprocal axes of the conventional cell.", "The remaining notes are on the crystal's structure and ground state.", "The gap in r²SCAN is typically 20 to 30% too narrow, by our tests.", "With spin–orbit coupling a gap in r²SCAN is usually too narrow, so it needn't be nearer the real one than the gap without."], "structure": {"cell": {"a": 7.625, "c": 18.889}, "sites": [["Pb", "3a", 0, 0, 0], ["Pb", "9b", 0.1633, 0.8367, 0.8287], ["La", "3a", 0, 0, 0.4972], ["Sb", "9b", 0.1674, 0.8326, 0.3325], ["O", "3a", 0, 0, 0.8797], ["O", "9b", 0.1312, 0.8688, 0.6751], ["O", "9b", 0.1619, 0.8381, 0.4372], ["O", "9b", 0.1801, 0.8199, 0.2302], ["O", "9b", 0.2036, 0.7964, 0.9948]], "relaxed_in": "r²SCAN", "starting_structure": "a guess, made by putting other elements into another crystal's structure, and relaxing or resizing it with learned potentials"}, "values": {"r²SCAN_gap_without_the_coupling_eV": 1.96, "r²SCAN_gap_with_the_coupling_eV": 1.83, "valence_top_at": "near k = (0.33, 0.33, 0)", "conduction_bottom_at": "Γ", "valence_spin_splitting_meV": 32, "conduction_spin_splitting_meV": 0, "conduction_spin_splitting_coefficient_α_eV_Å": 0.08}, "ground_state": {"method": "r²SCAN", "program": "dft", "energy_above_hull_meV_per_atom": 3, "magnetic_order": "none"}, "notes_on_the_results": {"notes": ["Without the coupling, neither edge is a threefold level that lies clear of the other bands, so no split-off energy is given.", "Spins at the valence edge: the band's two branches lie 32 meV apart, with their spins roughly along [0 0 1]. The edge is a valley away from the k-points at which time reversal makes them meet, so it has no linear coefficient. Of such points the band comes nearest to the edge at the zone-boundary point k = (0, 0.5, 1), 11 meV lower, near which its branches part by 2αk, with α of 0.13 eV Å along [1 0 0] and next to nothing across it.", "Spins at the conduction edge: the band's two branches lie within 1 meV of each other. Near Γ they part by 2αk, with a linear coefficient α of 0.08 eV Å across [0 0 1] and next to nothing along it. The spins circle round the point at right angles to k, in Rashba's pattern. Their component along any one axis makes up at most 50% of their squared length, with each direction of k weighted by its splitting squared. Rashba's pattern makes up 100% of the spins' squared length, with the same weights."]}, "run_times": {"this_property": ["r²SCAN+SOC single point with band energies (21 atoms, 3×3×3 k-mesh, with a search for the band edges over many further k-points): 71 s on 16 vCPUs (Intel Xeon)."]}}